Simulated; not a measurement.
{"material": "amorphous Dy₀.₇Ga₀.₃O₁.₅ on 4H-SiC", "family": "amorphous insulators on GaN and silicon carbide", "design": {"channel": "4H-SiC", "host": "Dy", "guest": "Ga", "share": 0.3, "nitrogen": 0}, "what": "one periodic stack of amorphous Dy₀.₇Ga₀.₃O₁.₅ and 4H-SiC(0001), with two interfaces", "formula": "Dy28Ga12C120H24O72Si120", "method": "Quenched from the melt with the learned potential PET-MAD, and partly relaxed in r²SCAN (our DFT code) with the channel's inner planes held. The barriers use this stack's line-up, HSE06 edges for the channel, and dielectric-dependent PBE0 edges for the vibrating glass. The channel is two mirrored halves, whose backs are capped with hydrogen and face each other across a gap.", "check_against_measurements": {"summary": "Barriers for holes were compared with 18 photoemission values from three groups, mostly of simple oxides on GaN. A change of insulator within one group's values was 0.63 eV off, against 1.03 eV for predicting no change, but among the metal oxides alone it was hardly better than predicting no change. Barriers for electrons failed the same check (1.6 eV off, no better than no change), and oxynitrides, the interface's own dipole and the other properties are unchecked.", "properties": {"barrier for holes": {"bar": "missed, with an error in a change of 0.63 eV, where 0.5 was allowed and predicting no change gives 1.03", "least_change_taken_as_resolved": "0.65 eV"}}, "failed": {"barrier for electrons": "an error in a change of 1.63 eV, against a bar of 0.50 and 1.60 for predicting no change"}}, "known_limit": "Against 12 measured cases on GaN and SiC, ten of this method's conduction edges were within about 0.8 eV, as often high as low. MgO's was about 3 eV too low, and that of an oxide of Al and Ti 1.5 eV too high. So a change in the barrier for electrons between insulators was no better than predicting none. Where our DFT code holds a lanthanide's 4f shell in the core, it uses pslibrary's PAW files with an added f projector. That projector was set by agreement with VASP, so a repeat in VASP isn't wholly independent.", "caveats": ["The learned potential treated Dy as Y. DFT has Dy with its 4f shell in the core, so the edges leave out any 4f levels.", "By our own rule, a cell is partly crystallised if its cations' strongest Bragg peak is over half a perfect crystal's. Glassy ones have 0.15 to 0.4 of it, and some lie between.", "The hybrid's gaps of these glasses can miss those of real films by about 2 eV either way. Silica's is 9.9 eV against a measured 8.9 (Afanas'ev and Stesmans, 2000), and MgO's barriers on GaN are 2.3 eV for holes and 0.1 for electrons, against a measured 1.2 and 2.8 (Supardan and colleagues, 2019)."], "quench_ps": 13.8, "partly_crystallised": false, "strongest_bragg_peak_of_the_cations": 0.244, "barriers_ev": {"electrons": -0.123, "holes": 2.458}, "r2scan_gap_at_one_k_point_ev": 0.003, "largest_force_left_ev_angstrom": 0.202, "structure_from_learned_potential": {"lattice_angstrom": [[9.228, 5.328, 0.0], [-9.228, 5.328, 0.0], [0.0, 0.0, 46.176]], "sites_fractional": [["Si", 0.002, 0.507, 0.594], ["Si", 0.164, 0.835, 0.5925], ["Si", 0.9963, 0.9971, 0.5944], ["Si", 0.1609, 0.3346, 0.5938], ["Si", 0.3353, 0.668, 0.5947], ["Si", 0.329, 0.169, 0.5957], ["Si", 0.4973, 0.4961, 0.5951], ["Si", 0.6636, 0.8331, 0.5948], ["Si", 0.4999, 0.0063, 0.5945], ["Si", 0.6734, 0.3363, 0.5941], ["Si", 0.8276, 0.6637, 0.5932], ["Si", 0.8306, 0.1634, 0.5935], ["C", 0.1697, 0.6699, 0.5799], ["C", 0.3317, 0.0037, 0.5803], ["C", 0.1632, 0.1665, 0.5807], ["C", 0.3319, 0.4997, 0.5805], ["C", 0.4995, 0.8371, 0.5806], ["C", 0.5005, 0.3316, 0.581], ["C", 0.6615, 0.6656, 0.5801], ["C", 0.8313, 0.9978, 0.58], ["C", 0.6667, 0.1673, 0.5797], ["C", 0.8342, 0.5018, 0.5791], ["C", 0.9965, 0.8325, 0.5794], ["C", 0.9957, 0.3348, 0.5799], ["Si", 0.1674, 0.667, 0.5392], ["Si", 0.3333, 0.0012, 0.5395], ["Si", 0.1662, 0.1664, 0.5396], ["Si", 0.3333, 0.5002, 0.5396], ["Si", 0.4999, 0.8341, 0.5397], ["Si", 0.5, 0.3329, 0.5399], ["Si", 0.6653, 0.6663, 0.5395], ["Si", 0.8329, 0.9993, 0.5393], ["Si", 0.6666, 0.1667, 0.5392], ["Si", 0.8334, 0.5, 0.539], ["Si", 0.9992, 0.8333, 0.539], ["Si", 0.999, 0.3336, 0.5393], ["C", 0.1667, 0.5, 0.5254], ["C", 0.3333, 0.8333, 0.5254], ["C", 0.1667, 1.0, 0.5254], ["C", 0.3333, 0.3333, 0.5254], ["C", 0.5, 0.6667, 0.5254], ["C", 0.5, 0.1667, 0.5254], ["C", 0.6667, 0.5, 0.5254], ["C", 0.8333, 0.8333, 0.5254], ["C", 0.6667, 1.0, 0.5254], ["C", 0.8333, 0.3333, 0.5254], ["C", 0.0, 0.6667, 0.5254], ["C", 0.0, 0.1667, 0.5254], ["Si", 0.1667, 0.5, 0.4844], ["Si", 0.3333, 0.8333, 0.4844], ["Si", 0.1667, 1.0, 0.4844], ["Si", 0.3333, 0.3333, 0.4844], ["Si", 0.5, 0.6667, 0.4844], ["Si", 0.5, 0.1667, 0.4844], ["Si", 0.6667, 0.5, 0.4844], ["Si", 0.8333, 0.8333, 0.4844], ["Si", 0.6667, 1.0, 0.4844], ["Si", 0.8333, 0.3333, 0.4844], ["Si", 0.0, 0.6667, 0.4844], ["Si", 0.0, 0.1667, 0.4844], ["C", 0.1667, 0.6667, 0.4708], ["C", 0.3333, 0.0, 0.4708], ["C", 0.1667, 0.1667, 0.4708], ["C", 0.3333, 0.5, 0.4708], ["C", 0.5, 0.8333, 0.4708], ["C", 0.5, 0.3333, 0.4708], ["C", 0.6667, 0.6667, 0.4708], ["C", 0.8333, 0.0, 0.4708], ["C", 0.6667, 0.1667, 0.4708], ["C", 0.8333, 0.5, 0.4708], ["C", 0.0, 0.8333, 0.4708], ["C", 0.0, 0.3333, 0.4708], ["Si", 0.1667, 0.6667, 0.4299], ["Si", 0.3333, 0.0, 0.4299], ["Si", 0.1667, 0.1667, 0.4299], ["Si", 0.3333, 0.5, 0.4299], ["Si", 0.5, 0.8333, 0.4299], ["Si", 0.5, 0.3333, 0.4299], ["Si", 0.6667, 0.6667, 0.4299], ["Si", 0.8333, 0.0, 0.4299], ["Si", 0.6667, 0.1667, 0.4299], ["Si", 0.8333, 0.5, 0.4299], ["Si", 0.0, 0.8333, 0.4299], ["Si", 0.0, 0.3333, 0.4299], ["C", 1.0, 0.5, 0.4164], ["C", 0.1667, 0.8333, 0.4164], ["C", 0.0, 0.0, 0.4164], ["C", 0.1667, 0.3333, 0.4164], ["C", 0.3333, 0.6667, 0.4164], ["C", 0.3333, 0.1667, 0.4164], ["C", 0.5, 0.5, 0.4164], ["C", 0.6667, 0.8333, 0.4164], ["C", 0.5, 1.0, 0.4164], ["C", 0.6667, 0.3333, 0.4164], ["C", 0.8333, 0.6667, 0.4164], ["C", 0.8333, 0.1667, 0.4164], ["Si", 1.0, 0.5, 0.3754], ["Si", 0.1667, 0.8333, 0.3754], ["Si", 0.0, 0.0, 0.3754], ["Si", 0.1667, 0.3333, 0.3754], ["Si", 0.3333, 0.6667, 0.3754], ["Si", 0.3333, 0.1667, 0.3754], ["Si", 0.5, 0.5, 0.3754], ["Si", 0.6667, 0.8333, 0.3754], ["Si", 0.5, 1.0, 0.3754], ["Si", 0.6667, 0.3333, 0.3754], ["Si", 0.8333, 0.6667, 0.3754], ["Si", 0.8333, 0.1667, 0.3754], ["C", 0.1667, 0.6667, 0.3617], ["C", 0.3333, 0.0, 0.3617], ["C", 0.1667, 0.1667, 0.3617], ["C", 0.3333, 0.5, 0.3617], ["C", 0.5, 0.8333, 0.3617], ["C", 0.5, 0.3333, 0.3617], ["C", 0.6667, 0.6667, 0.3617], ["C", 0.8333, 0.0, 0.3617], ["C", 0.6667, 0.1667, 0.3617], ["C", 0.8333, 0.5, 0.3617], ["C", 0.0, 0.8333, 0.3617], ["C", 0.0, 0.3333, 0.3617], ["H", 0.1667, 0.6667, 0.3385], ["H", 0.3333, 0.0, 0.3385], ["H", 0.1667, 0.1667, 0.3385], ["H", 0.3333, 0.5, 0.3385], ["H", 0.5, 0.8333, 0.3385], ["H", 0.5, 0.3333, 0.3385], ["H", 0.6667, 0.6667, 0.3385], ["H", 0.8333, 0.0, 0.3385], ["H", 0.6667, 0.1667, 0.3385], ["H", 0.8333, 0.5, 0.3385], ["H", 0.0, 0.8333, 0.3385], ["H", 0.0, 0.3333, 0.3385], ["Si", 0.0039, 0.5047, 0.0005], ["Si", 0.1675, 0.8342, 0.9988], ["Si", 0.0015, 0.9974, 0.9986], ["Si", 0.1612, 0.328, 0.0002], ["Si", 0.3311, 0.6674, 0.0003], ["Si", 0.3315, 0.1668, 0.9991], ["Si", 0.4912, 0.4972, 0.0007], ["Si", 0.6683, 0.837, 0.9983], ["Si", 0.5019, 0.0064, 0.9998], ["Si", 0.6659, 0.3388, 0.9986], ["Si", 0.835, 0.6705, 0.999], ["Si", 0.835, 0.1717, 0.9979], ["C", 0.1684, 0.6701, 0.0144], ["C", 0.3335, 0.0011, 0.0135], ["C", 0.1648, 0.1641, 0.0137], ["C", 0.3275, 0.4991, 0.0144], ["C", 0.5012, 0.836, 0.0128], ["C", 0.499, 0.3342, 0.0137], ["C", 0.6647, 0.6677, 0.0125], ["C", 0.8346, 0.0028, 0.0122], ["C", 0.6692, 0.1724, 0.0128], ["C", 0.8333, 0.5029, 0.0131], ["C", 0.0003, 0.8333, 0.0137], ["C", 0.9981, 0.3339, 0.0139], ["Si", 0.1671, 0.6675, 0.0545], ["Si", 0.3331, 0.0, 0.054], ["Si", 0.1662, 0.1657, 0.0542], ["Si", 0.3319, 0.4997, 0.0546], ["Si", 0.5004, 0.8339, 0.0539], ["Si", 0.5, 0.3332, 0.0542], ["Si", 0.6667, 0.6672, 0.0538], ["Si", 0.8337, 0.0007, 0.0535], ["Si", 0.6675, 0.1682, 0.0539], ["Si", 0.833, 0.5005, 0.054], ["Si", 0.0002, 0.8333, 0.0541], ["Si", 0.9993, 0.333, 0.0543], ["C", 0.1667, 0.5, 0.068], ["C", 0.3333, 0.8333, 0.068], ["C", 0.1667, 1.0, 0.068], ["C", 0.3333, 0.3333, 0.068], ["C", 0.5, 0.6667, 0.068], ["C", 0.5, 0.1667, 0.068], ["C", 0.6667, 0.5, 0.068], ["C", 0.8333, 0.8333, 0.068], ["C", 0.6667, 1.0, 0.068], ["C", 0.8333, 0.3333, 0.068], ["C", 0.0, 0.6667, 0.068], ["C", 0.0, 0.1667, 0.068], ["Si", 0.1667, 0.5, 0.1091], ["Si", 0.3333, 0.8333, 0.1091], ["Si", 0.1667, 1.0, 0.1091], ["Si", 0.3333, 0.3333, 0.1091], ["Si", 0.5, 0.6667, 0.1091], ["Si", 0.5, 0.1667, 0.1091], ["Si", 0.6667, 0.5, 0.1091], ["Si", 0.8333, 0.8333, 0.1091], ["Si", 0.6667, 1.0, 0.1091], ["Si", 0.8333, 0.3333, 0.1091], ["Si", 0.0, 0.6667, 0.1091], ["Si", 0.0, 0.1667, 0.1091], ["C", 0.1667, 0.6667, 0.1227], ["C", 0.3333, 0.0, 0.1227], ["C", 0.1667, 0.1667, 0.1227], ["C", 0.3333, 0.5, 0.1227], ["C", 0.5, 0.8333, 0.1227], ["C", 0.5, 0.3333, 0.1227], ["C", 0.6667, 0.6667, 0.1227], ["C", 0.8333, 0.0, 0.1227], ["C", 0.6667, 0.1667, 0.1227], ["C", 0.8333, 0.5, 0.1227], ["C", 0.0, 0.8333, 0.1227], ["C", 0.0, 0.3333, 0.1227], ["Si", 0.1667, 0.6667, 0.1636], ["Si", 0.3333, 0.0, 0.1636], ["Si", 0.1667, 0.1667, 0.1636], ["Si", 0.3333, 0.5, 0.1636], ["Si", 0.5, 0.8333, 0.1636], ["Si", 0.5, 0.3333, 0.1636], ["Si", 0.6667, 0.6667, 0.1636], ["Si", 0.8333, 0.0, 0.1636], ["Si", 0.6667, 0.1667, 0.1636], ["Si", 0.8333, 0.5, 0.1636], ["Si", 0.0, 0.8333, 0.1636], ["Si", 0.0, 0.3333, 0.1636], ["C", 1.0, 0.5, 0.1771], ["C", 0.1667, 0.8333, 0.1771], ["C", 0.0, 0.0, 0.1771], ["C", 0.1667, 0.3333, 0.1771], ["C", 0.3333, 0.6667, 0.1771], ["C", 0.3333, 0.1667, 0.1771], ["C", 0.5, 0.5, 0.1771], ["C", 0.6667, 0.8333, 0.1771], ["C", 0.5, 1.0, 0.1771], ["C", 0.6667, 0.3333, 0.1771], ["C", 0.8333, 0.6667, 0.1771], ["C", 0.8333, 0.1667, 0.1771], ["Si", 1.0, 0.5, 0.2181], ["Si", 0.1667, 0.8333, 0.2181], ["Si", 0.0, 0.0, 0.2181], ["Si", 0.1667, 0.3333, 0.2181], ["Si", 0.3333, 0.6667, 0.2181], ["Si", 0.3333, 0.1667, 0.2181], ["Si", 0.5, 0.5, 0.2181], ["Si", 0.6667, 0.8333, 0.2181], ["Si", 0.5, 1.0, 0.2181], ["Si", 0.6667, 0.3333, 0.2181], ["Si", 0.8333, 0.6667, 0.2181], ["Si", 0.8333, 0.1667, 0.2181], ["C", 0.1667, 0.6667, 0.2318], ["C", 0.3333, 0.0, 0.2318], ["C", 0.1667, 0.1667, 0.2318], ["C", 0.3333, 0.5, 0.2318], ["C", 0.5, 0.8333, 0.2318], ["C", 0.5, 0.3333, 0.2318], ["C", 0.6667, 0.6667, 0.2318], ["C", 0.8333, 0.0, 0.2318], ["C", 0.6667, 0.1667, 0.2318], ["C", 0.8333, 0.5, 0.2318], ["C", 0.0, 0.8333, 0.2318], ["C", 0.0, 0.3333, 0.2318], ["H", 0.1667, 0.6667, 0.2549], ["H", 0.3333, 0.0, 0.2549], ["H", 0.1667, 0.1667, 0.2549], ["H", 0.3333, 0.5, 0.2549], ["H", 0.5, 0.8333, 0.2549], ["H", 0.5, 0.3333, 0.2549], ["H", 0.6667, 0.6667, 0.2549], ["H", 0.8333, 0.0, 0.2549], ["H", 0.6667, 0.1667, 0.2549], ["H", 0.8333, 0.5, 0.2549], ["H", 0.0, 0.8333, 0.2549], ["H", 0.0, 0.3333, 0.2549], ["O", 0.3498, 0.6778, 0.6301], ["Ga", 0.3079, 0.8778, 0.8777], ["O", 0.8246, 0.1499, 0.6289], ["Dy", 0.5588, 0.0207, 0.711], ["O", 0.427, 0.5716, 0.8393], ["Dy", 0.515, 0.2252, 0.6593], ["O", 0.7218, 0.2277, 0.7463], ["O", 0.3815, 0.0271, 0.6875], ["O", 0.8474, 0.5611, 0.9111], ["O", 0.1173, 0.3528, 0.8481], ["O", 0.4941, 0.0219, 0.6299], ["O", 0.9701, 0.4381, 0.7082], ["Ga", 0.193, 0.3948, 0.7679], ["O", 0.1569, 0.798, 0.7763], ["O", 0.1582, 0.8373, 0.6278], ["O", 0.6834, 0.2348, 0.9035], ["Dy", 0.6934, 0.1168, 0.8679], ["Dy", 0.5089, 0.6436, 0.6609], ["O", 0.9664, 0.0771, 0.8209], ["O", 0.3052, 0.471, 0.6854], ["O", 0.3324, 0.6678, 0.9647], ["Ga", 0.0989, 0.5922, 0.7829], ["O", 0.132, 0.7394, 0.6883], ["O", 0.7145, 0.6426, 0.8618], ["O", 0.1601, 0.2818, 0.736], ["Ga", 0.3429, 0.6804, 0.829], ["O", 0.4865, 0.6388, 0.9164], ["O", 0.6012, 0.4103, 0.7609], ["Dy", 0.6863, 0.4286, 0.8746], ["O", 0.5265, 0.3273, 0.8362], ["O", 0.4697, 0.109, 0.7962], ["O", 0.699, 0.236, 0.6867], ["O", 0.6941, 0.3355, 0.6292], ["Ga", 0.7048, 0.6816, 0.8226], ["Ga", 0.7774, 0.9856, 0.8062], ["Dy", 0.9775, 0.788, 0.6568], ["O", 0.335, 0.1677, 0.9646], ["O", 0.4683, 0.4886, 0.966], ["O", 0.8204, 0.6567, 0.6277], ["Ga", 0.413, 0.1275, 0.8327], ["O", 0.0775, 0.4452, 0.9088], ["Dy", 0.8947, 0.3407, 0.6563], ["Ga", 0.9571, 0.7406, 0.7786], ["O", 0.6728, 0.8483, 0.9622], ["O", 0.1093, 0.7911, 0.8749], ["O", 0.0089, 0.5217, 0.6289], ["O", 0.4911, 0.4854, 0.6302], ["Ga", 0.3459, 0.9569, 0.7731], ["O", 0.2333, 0.0977, 0.8428], ["Dy", 0.4775, 0.171, 0.9326], ["Ga", 0.5594, 0.5391, 0.7818], ["Dy", 0.7459, 0.8082, 0.7274], ["O", 0.0571, 0.9923, 0.6863], ["O", 0.3381, 0.7242, 0.8684], ["Ga", 0.5075, 0.7936, 0.7683], ["O", 0.743, 0.7547, 0.6824], ["O", 0.9824, 0.2146, 0.6793], ["O", 0.1506, 0.3151, 0.9656], ["Dy", 0.7435, 0.4049, 0.7197], ["O", 0.7133, 0.9173, 0.7701], ["O", 0.953, 0.9275, 0.9011], ["O", 0.9048, 0.5405, 0.7773], ["O", 0.6654, 0.348, 0.9626], ["Dy", 0.0632, 0.5269, 0.867], ["O", 0.1484, 0.5957, 0.8208], ["O", 0.839, 0.1777, 0.962], ["O", 0.3471, 0.3903, 0.7861], ["O", 0.9952, 0.9809, 0.9634], ["O", 0.9888, 0.9852, 0.63], ["Dy", 0.859, 0.0119, 0.9342], ["O", 0.5308, 0.6458, 0.7511], ["Dy", 0.194, 0.2512, 0.6642], ["O", 0.842, 0.3694, 0.8538], ["O", 0.4634, 0.0243, 0.8566], ["Dy", 0.5675, 0.7281, 0.8745], ["Dy", 0.0108, 0.9211, 0.8545], ["O", 0.5245, 0.3517, 0.7003], ["Dy", 0.3114, 0.3398, 0.8347], ["O", 0.0147, 0.3396, 0.7845], ["Dy", 0.0162, 0.7902, 0.9295], ["Dy", 0.158, 0.9195, 0.7158], ["Dy", 0.9278, 0.2245, 0.7244], ["Dy", 0.2202, 0.5921, 0.7073], ["O", 0.4312, 0.8884, 0.7472], ["O", 0.0143, 0.5118, 0.966], ["O", 0.4414, 0.7851, 0.6896], ["Dy", 0.869, 0.3818, 0.9338], ["O", 0.3228, 0.1777, 0.6314], ["O", 0.2234, 0.5759, 0.7567], ["O", 0.3676, 0.9429, 0.9138], ["O", 0.1453, 0.3336, 0.6284], ["O", 0.5122, 0.0183, 0.9646], ["Ga", 0.9749, 0.2575, 0.8215], ["Dy", 0.7022, 0.298, 0.7894], ["Dy", 0.4861, 0.8462, 0.9359], ["O", 0.3099, 0.0756, 0.7472], ["O", 0.4302, 0.8155, 0.8015], ["Dy", 0.3854, 0.2976, 0.7374], ["O", 0.5148, 0.3691, 0.907], ["O", 0.9075, 0.7815, 0.8136], ["Dy", 0.8317, 0.9901, 0.6616], ["O", 0.7644, 0.152, 0.8172], ["O", 0.6694, 0.9464, 0.8998], ["O", 0.7584, 0.003, 0.7096], ["O", 0.6914, 0.8512, 0.8349], ["Dy", 0.327, 0.8434, 0.6559], ["O", 0.1622, 0.8294, 0.9642], ["Dy", 0.2646, 0.4801, 0.9362], ["O", 0.6603, 0.8337, 0.6303], ["O", 0.8337, 0.6766, 0.9635], ["O", 0.9324, 0.7972, 0.7428], ["Dy", 0.6351, 0.5536, 0.9356]]}, "structure_after_r2scan": {"lattice_angstrom": [[9.228, 5.328, 0.0], [-9.228, 5.328, 0.0], [0.0, 0.0, 46.176]], "sites_fractional": [["Si", 0.0009, 0.5067, 0.5944], ["Si", 0.1635, 0.8338, 0.5928], ["Si", 0.9975, 0.9954, 0.5951], ["Si", 0.1603, 0.3356, 0.5936], ["Si", 0.3354, 0.6671, 0.5945], ["Si", 0.3307, 0.1684, 0.5959], ["Si", 0.495, 0.4946, 0.5953], ["Si", 0.6637, 0.8326, 0.5947], ["Si", 0.4992, 0.0042, 0.5945], ["Si", 0.6737, 0.335, 0.5946], ["Si", 0.8264, 0.6625, 0.5932], ["Si", 0.8304, 0.1616, 0.5939], ["C", 0.1683, 0.6681, 0.5801], ["C", 0.3304, 0.0016, 0.5804], ["C", 0.1629, 0.1658, 0.5813], ["C", 0.3302, 0.4982, 0.5801], ["C", 0.4987, 0.8354, 0.5804], ["C", 0.5004, 0.3306, 0.5813], ["C", 0.659, 0.6633, 0.5802], ["C", 0.8318, 0.9962, 0.5803], ["C", 0.6657, 0.165, 0.5799], ["C", 0.8326, 0.5, 0.5792], ["C", 0.9954, 0.8304, 0.5796], ["C", 0.9935, 0.3332, 0.58], ["Si", 0.1675, 0.6671, 0.5393], ["Si", 0.3335, 0.0012, 0.5395], ["Si", 0.1664, 0.1666, 0.5399], ["Si", 0.3335, 0.5003, 0.5394], ["Si", 0.5004, 0.8343, 0.5396], ["Si", 0.5006, 0.3332, 0.5399], ["Si", 0.6653, 0.6663, 0.5395], ["Si", 0.8335, 0.9995, 0.5395], ["Si", 0.6669, 0.1668, 0.5393], ["Si", 0.8336, 0.5002, 0.539], ["Si", 0.9994, 0.8333, 0.5391], ["Si", 0.9989, 0.3339, 0.5393], ["C", 0.1667, 0.5, 0.5254], ["C", 0.3333, 0.8333, 0.5254], ["C", 0.1667, 1.0, 0.5254], ["C", 0.3333, 0.3333, 0.5254], ["C", 0.5, 0.6667, 0.5254], ["C", 0.5, 0.1667, 0.5254], ["C", 0.6667, 0.5, 0.5254], ["C", 0.8333, 0.8333, 0.5254], ["C", 0.6667, 1.0, 0.5254], ["C", 0.8333, 0.3333, 0.5254], ["C", 0.0, 0.6667, 0.5254], ["C", 0.0, 0.1667, 0.5254], ["Si", 0.1667, 0.5, 0.4844], ["Si", 0.3333, 0.8333, 0.4844], ["Si", 0.1667, 1.0, 0.4844], ["Si", 0.3333, 0.3333, 0.4844], ["Si", 0.5, 0.6667, 0.4844], ["Si", 0.5, 0.1667, 0.4844], ["Si", 0.6667, 0.5, 0.4844], ["Si", 0.8333, 0.8333, 0.4844], ["Si", 0.6667, 1.0, 0.4844], ["Si", 0.8333, 0.3333, 0.4844], ["Si", 0.0, 0.6667, 0.4844], ["Si", 0.0, 0.1667, 0.4844], ["C", 0.1667, 0.6667, 0.4708], ["C", 0.3333, 0.0, 0.4708], ["C", 0.1667, 0.1667, 0.4708], ["C", 0.3333, 0.5, 0.4708], ["C", 0.5, 0.8333, 0.4708], ["C", 0.5, 0.3333, 0.4708], ["C", 0.6667, 0.6667, 0.4708], ["C", 0.8333, 0.0, 0.4708], ["C", 0.6667, 0.1667, 0.4708], ["C", 0.8333, 0.5, 0.4708], ["C", 0.0, 0.8333, 0.4708], ["C", 0.0, 0.3333, 0.4708], ["Si", 0.1667, 0.6667, 0.4299], ["Si", 0.3333, 0.0, 0.4299], ["Si", 0.1667, 0.1667, 0.4299], ["Si", 0.3333, 0.5, 0.4299], ["Si", 0.5, 0.8333, 0.4299], ["Si", 0.5, 0.3333, 0.4299], ["Si", 0.6667, 0.6667, 0.4299], ["Si", 0.8333, 0.0, 0.4299], ["Si", 0.6667, 0.1667, 0.4299], ["Si", 0.8333, 0.5, 0.4299], ["Si", 0.0, 0.8333, 0.4299], ["Si", 0.0, 0.3333, 0.4299], ["C", 1.0, 0.5, 0.4164], ["C", 0.1667, 0.8333, 0.4164], ["C", 0.0, 0.0, 0.4164], ["C", 0.1667, 0.3333, 0.4164], ["C", 0.3333, 0.6667, 0.4164], ["C", 0.3333, 0.1667, 0.4164], ["C", 0.5, 0.5, 0.4164], ["C", 0.6667, 0.8333, 0.4164], ["C", 0.5, 1.0, 0.4164], ["C", 0.6667, 0.3333, 0.4164], ["C", 0.8333, 0.6667, 0.4164], ["C", 0.8333, 0.1667, 0.4164], ["Si", 1.0, 0.5, 0.3754], ["Si", 0.1667, 0.8333, 0.3754], ["Si", 0.0, 0.0, 0.3754], ["Si", 0.1667, 0.3333, 0.3754], ["Si", 0.3333, 0.6667, 0.3754], ["Si", 0.3333, 0.1667, 0.3754], ["Si", 0.5, 0.5, 0.3754], ["Si", 0.6667, 0.8333, 0.3754], ["Si", 0.5, 1.0, 0.3754], ["Si", 0.6667, 0.3333, 0.3754], ["Si", 0.8333, 0.6667, 0.3754], ["Si", 0.8333, 0.1667, 0.3754], ["C", 0.1667, 0.6667, 0.3617], ["C", 0.3333, 0.0, 0.3617], ["C", 0.1667, 0.1667, 0.3617], ["C", 0.3333, 0.5, 0.3617], ["C", 0.5, 0.8333, 0.3617], ["C", 0.5, 0.3333, 0.3617], ["C", 0.6667, 0.6667, 0.3617], ["C", 0.8333, 0.0, 0.3617], ["C", 0.6667, 0.1667, 0.3617], ["C", 0.8333, 0.5, 0.3617], ["C", 0.0, 0.8333, 0.3617], ["C", 0.0, 0.3333, 0.3617], ["H", 0.1667, 0.6667, 0.3385], ["H", 0.3333, 0.0, 0.3385], ["H", 0.1667, 0.1667, 0.3385], ["H", 0.3333, 0.5, 0.3385], ["H", 0.5, 0.8333, 0.3385], ["H", 0.5, 0.3333, 0.3385], ["H", 0.6667, 0.6667, 0.3385], ["H", 0.8333, 0.0, 0.3385], ["H", 0.6667, 0.1667, 0.3385], ["H", 0.8333, 0.5, 0.3385], ["H", 0.0, 0.8333, 0.3385], ["H", 0.0, 0.3333, 0.3385], ["Si", 0.0047, 0.506, 0.0002], ["Si", 0.1719, 0.835, 0.9987], ["Si", 0.0062, 0.9981, 0.9992], ["Si", 0.1649, 0.3294, 0.0], ["Si", 0.3342, 0.6653, 0.9995], ["Si", 0.3369, 0.1679, 0.9982], ["Si", 0.4965, 0.4969, 0.0007], ["Si", 0.6721, 0.8366, 0.9987], ["Si", 0.5049, 0.0036, 0.9994], ["Si", 0.6698, 0.3371, 0.9984], ["Si", 0.8384, 0.6704, 0.9989], ["Si", 0.8383, 0.1692, 0.998], ["C", 0.1711, 0.6686, 0.0139], ["C", 0.3365, 0.0007, 0.0132], ["C", 0.1689, 0.1646, 0.0135], ["C", 0.3311, 0.4982, 0.014], ["C", 0.5025, 0.8334, 0.0126], ["C", 0.5022, 0.3328, 0.0135], ["C", 0.6675, 0.667, 0.0125], ["C", 0.8374, 0.0016, 0.0127], ["C", 0.671, 0.1698, 0.0125], ["C", 0.834, 0.5017, 0.0133], ["C", 0.003, 0.832, 0.0138], ["C", 0.9999, 0.334, 0.0135], ["Si", 0.1681, 0.6677, 0.0543], ["Si", 0.3341, 0.0006, 0.0539], ["Si", 0.1676, 0.1664, 0.0541], ["Si", 0.3328, 0.5, 0.0545], ["Si", 0.5006, 0.8336, 0.0539], ["Si", 0.5008, 0.3332, 0.0541], ["Si", 0.6675, 0.6673, 0.0538], ["Si", 0.8346, 0.0009, 0.0538], ["Si", 0.6681, 0.1681, 0.0537], ["Si", 0.8334, 0.5006, 0.054], ["Si", 0.001, 0.8333, 0.0542], ["Si", 0.9999, 0.3335, 0.0541], ["C", 0.1667, 0.5, 0.068], ["C", 0.3333, 0.8333, 0.068], ["C", 0.1667, 1.0, 0.068], ["C", 0.3333, 0.3333, 0.068], ["C", 0.5, 0.6667, 0.068], ["C", 0.5, 0.1667, 0.068], ["C", 0.6667, 0.5, 0.068], ["C", 0.8333, 0.8333, 0.068], ["C", 0.6667, 1.0, 0.068], ["C", 0.8333, 0.3333, 0.068], ["C", 0.0, 0.6667, 0.068], ["C", 0.0, 0.1667, 0.068], ["Si", 0.1667, 0.5, 0.1091], ["Si", 0.3333, 0.8333, 0.1091], ["Si", 0.1667, 1.0, 0.1091], ["Si", 0.3333, 0.3333, 0.1091], ["Si", 0.5, 0.6667, 0.1091], ["Si", 0.5, 0.1667, 0.1091], ["Si", 0.6667, 0.5, 0.1091], ["Si", 0.8333, 0.8333, 0.1091], ["Si", 0.6667, 1.0, 0.1091], ["Si", 0.8333, 0.3333, 0.1091], ["Si", 0.0, 0.6667, 0.1091], ["Si", 0.0, 0.1667, 0.1091], ["C", 0.1667, 0.6667, 0.1227], ["C", 0.3333, 0.0, 0.1227], ["C", 0.1667, 0.1667, 0.1227], ["C", 0.3333, 0.5, 0.1227], ["C", 0.5, 0.8333, 0.1227], ["C", 0.5, 0.3333, 0.1227], ["C", 0.6667, 0.6667, 0.1227], ["C", 0.8333, 0.0, 0.1227], ["C", 0.6667, 0.1667, 0.1227], ["C", 0.8333, 0.5, 0.1227], ["C", 0.0, 0.8333, 0.1227], ["C", 0.0, 0.3333, 0.1227], ["Si", 0.1667, 0.6667, 0.1636], ["Si", 0.3333, 0.0, 0.1636], ["Si", 0.1667, 0.1667, 0.1636], ["Si", 0.3333, 0.5, 0.1636], ["Si", 0.5, 0.8333, 0.1636], ["Si", 0.5, 0.3333, 0.1636], ["Si", 0.6667, 0.6667, 0.1636], ["Si", 0.8333, 0.0, 0.1636], ["Si", 0.6667, 0.1667, 0.1636], ["Si", 0.8333, 0.5, 0.1636], ["Si", 0.0, 0.8333, 0.1636], ["Si", 0.0, 0.3333, 0.1636], ["C", 1.0, 0.5, 0.1771], ["C", 0.1667, 0.8333, 0.1771], ["C", 0.0, 0.0, 0.1771], ["C", 0.1667, 0.3333, 0.1771], ["C", 0.3333, 0.6667, 0.1771], ["C", 0.3333, 0.1667, 0.1771], ["C", 0.5, 0.5, 0.1771], ["C", 0.6667, 0.8333, 0.1771], ["C", 0.5, 1.0, 0.1771], ["C", 0.6667, 0.3333, 0.1771], ["C", 0.8333, 0.6667, 0.1771], ["C", 0.8333, 0.1667, 0.1771], ["Si", 1.0, 0.5, 0.2181], ["Si", 0.1667, 0.8333, 0.2181], ["Si", 0.0, 0.0, 0.2181], ["Si", 0.1667, 0.3333, 0.2181], ["Si", 0.3333, 0.6667, 0.2181], ["Si", 0.3333, 0.1667, 0.2181], ["Si", 0.5, 0.5, 0.2181], ["Si", 0.6667, 0.8333, 0.2181], ["Si", 0.5, 1.0, 0.2181], ["Si", 0.6667, 0.3333, 0.2181], ["Si", 0.8333, 0.6667, 0.2181], ["Si", 0.8333, 0.1667, 0.2181], ["C", 0.1667, 0.6667, 0.2318], ["C", 0.3333, 0.0, 0.2318], ["C", 0.1667, 0.1667, 0.2318], ["C", 0.3333, 0.5, 0.2318], ["C", 0.5, 0.8333, 0.2318], ["C", 0.5, 0.3333, 0.2318], ["C", 0.6667, 0.6667, 0.2318], ["C", 0.8333, 0.0, 0.2318], ["C", 0.6667, 0.1667, 0.2318], ["C", 0.8333, 0.5, 0.2318], ["C", 0.0, 0.8333, 0.2318], ["C", 0.0, 0.3333, 0.2318], ["H", 0.1667, 0.6667, 0.2549], ["H", 0.3333, 0.0, 0.2549], ["H", 0.1667, 0.1667, 0.2549], ["H", 0.3333, 0.5, 0.2549], ["H", 0.5, 0.8333, 0.2549], ["H", 0.5, 0.3333, 0.2549], ["H", 0.6667, 0.6667, 0.2549], ["H", 0.8333, 0.0, 0.2549], ["H", 0.6667, 0.1667, 0.2549], ["H", 0.8333, 0.5, 0.2549], ["H", 0.0, 0.8333, 0.2549], ["H", 0.0, 0.3333, 0.2549], ["O", 0.3499, 0.6744, 0.6297], ["Ga", 0.3265, 0.867, 0.8776], ["O", 0.8279, 0.1461, 0.6292], ["Dy", 0.5611, 0.0078, 0.7111], ["O", 0.4558, 0.5605, 0.8392], ["Dy", 0.5186, 0.2117, 0.6599], ["O", 0.7348, 0.2147, 0.7463], ["O", 0.3806, 0.0148, 0.6874], ["O", 0.8624, 0.5439, 0.911], ["O", 0.1567, 0.368, 0.8519], ["O", 0.4918, 0.0156, 0.6298], ["O", 0.977, 0.4237, 0.707], ["Ga", 0.2047, 0.3725, 0.7686], ["O", 0.1732, 0.7707, 0.7744], ["O", 0.1566, 0.8351, 0.6281], ["O", 0.7007, 0.2225, 0.9028], ["Dy", 0.7031, 0.0946, 0.8677], ["Dy", 0.5136, 0.6466, 0.661], ["O", 0.9964, 0.0936, 0.8286], ["O", 0.3102, 0.4733, 0.6854], ["O", 0.3387, 0.6587, 0.9636], ["Ga", 0.1097, 0.5597, 0.7858], ["O", 0.1314, 0.7257, 0.688], ["O", 0.7385, 0.6245, 0.8611], ["O", 0.1626, 0.2465, 0.7386], ["Ga", 0.3682, 0.6687, 0.83], ["O", 0.5147, 0.6306, 0.9168], ["O", 0.6143, 0.3933, 0.7613], ["Dy", 0.7086, 0.4108, 0.8743], ["O", 0.5759, 0.3097, 0.8332], ["O", 0.475, 0.0868, 0.7955], ["O", 0.7065, 0.2234, 0.6859], ["O", 0.6949, 0.3317, 0.6295], ["Ga", 0.7319, 0.6718, 0.8225], ["Ga", 0.8195, 0.991, 0.8086], ["Dy", 0.9737, 0.7723, 0.6574], ["O", 0.3464, 0.169, 0.9636], ["O", 0.4789, 0.4845, 0.9659], ["O", 0.8128, 0.6527, 0.6276], ["Ga", 0.4318, 0.1165, 0.8323], ["O", 0.1017, 0.4467, 0.9113], ["Dy", 0.9077, 0.3356, 0.6568], ["Ga", 0.9766, 0.7169, 0.7804], ["O", 0.6805, 0.8488, 0.9628], ["O", 0.1275, 0.7797, 0.876], ["O", 0.0044, 0.5206, 0.6293], ["O", 0.4771, 0.4789, 0.6303], ["Ga", 0.3624, 0.9276, 0.7734], ["O", 0.2582, 0.0945, 0.8445], ["Dy", 0.4893, 0.159, 0.9325], ["Ga", 0.5829, 0.53, 0.7814], ["Dy", 0.7842, 0.8107, 0.7253], ["O", 0.012, 0.9372, 0.6935], ["O", 0.3641, 0.7144, 0.8702], ["Ga", 0.5611, 0.8026, 0.7709], ["O", 0.7354, 0.7389, 0.6812], ["O", 0.9988, 0.2044, 0.6787], ["O", 0.1545, 0.3186, 0.9654], ["Dy", 0.7504, 0.3877, 0.7204], ["O", 0.7655, 0.9257, 0.7715], ["O", 0.9614, 0.909, 0.9022], ["O", 0.916, 0.5165, 0.7821], ["O", 0.6716, 0.3435, 0.9622], ["Dy", 0.0966, 0.5346, 0.8699], ["O", 0.1761, 0.6046, 0.8231], ["O", 0.8444, 0.1701, 0.962], ["O", 0.3672, 0.3788, 0.7858], ["O", 0.0053, 0.9829, 0.9643], ["O", 0.9932, 0.9797, 0.6309], ["Dy", 0.8668, 0.9996, 0.9348], ["O", 0.5733, 0.6516, 0.7525], ["Dy", 0.2174, 0.2718, 0.6618], ["O", 0.8856, 0.349, 0.8546], ["O", 0.4775, 0.0076, 0.8559], ["Dy", 0.5953, 0.7145, 0.8747], ["Dy", 0.0282, 0.9145, 0.8559], ["O", 0.5267, 0.3296, 0.702], ["Dy", 0.3152, 0.3263, 0.8344], ["O", 0.0494, 0.3435, 0.7916], ["Dy", 0.0227, 0.7698, 0.9296], ["Dy", 0.1519, 0.8909, 0.7183], ["Dy", 0.9388, 0.2096, 0.7235], ["Dy", 0.2265, 0.589, 0.7087], ["O", 0.4644, 0.8734, 0.7488], ["O", 0.0067, 0.5193, 0.9658], ["O", 0.4428, 0.7816, 0.6891], ["Dy", 0.8891, 0.3681, 0.9338], ["O", 0.3276, 0.176, 0.6316], ["O", 0.2237, 0.5461, 0.7559], ["O", 0.3837, 0.9361, 0.9136], ["O", 0.142, 0.3403, 0.6282], ["O", 0.5173, 0.0085, 0.9643], ["Ga", 0.9866, 0.271, 0.8297], ["Dy", 0.7089, 0.2795, 0.7912], ["Dy", 0.4984, 0.8362, 0.9353], ["O", 0.3281, 0.0453, 0.7463], ["O", 0.4641, 0.8036, 0.8028], ["Dy", 0.3941, 0.267, 0.7403], ["O", 0.5324, 0.3548, 0.905], ["O", 0.9369, 0.7782, 0.8143], ["Dy", 0.8351, 0.9824, 0.6616], ["O", 0.7762, 0.1381, 0.8179], ["O", 0.6816, 0.9314, 0.8995], ["O", 0.7644, 0.9948, 0.7088], ["O", 0.7313, 0.8451, 0.8358], ["Dy", 0.3243, 0.8353, 0.6558], ["O", 0.1725, 0.832, 0.9641], ["Dy", 0.2916, 0.4717, 0.9357], ["O", 0.6606, 0.8328, 0.6301], ["O", 0.8392, 0.6762, 0.9632], ["O", 0.9396, 0.7579, 0.7441], ["Dy", 0.6479, 0.5313, 0.9359]]}, "definitions": "The barrier for holes is the channel's valence edge less the insulator's, and that for electrons is the insulator's conduction edge less the channel's. By our own rule, the glass's valence edge passes over one filled level for every 20 anions, which in oxides usually puts it 0.2 to 0.7 eV under the highest, and with nitrogen can put it further. Its conduction edge passes over up to as many empty levels that are spread over fewer than ten atoms.", "run_times": ["r²SCAN and HSE06 on the channel's crystal in our DFT code (8 atoms): 8 s on 16 vCPUs (Intel Xeon).", "melt, quench and vibrations of the glass with PET-MAD, 6 runs (100 atoms): 1,215 to 1,821 s each on 4 vCPUs (AMD EPYC, Intel Xeon).", "r²SCAN relaxation of the glass in our DFT code, 6 runs (100 atoms): 254 to 564 s each on 16 vCPUs (AMD EPYC, Intel Xeon).", "levels of the glass in our DFT code, once with HSE06 and twice with dielectric-dependent PBE0, 6 runs (100 atoms): 234 to 419 s each on 16 vCPUs (AMD EPYC).", "melt and quench of the insulator on the channel with PET-MAD, 10 runs (280 atoms): 932 to 1,899 s each on 16 vCPUs (AMD EPYC).", "r²SCAN relaxation of the stack in our DFT code, 10 runs (376 atoms): 204 to 371 s each on 16 vCPUs (AMD EPYC)."]}